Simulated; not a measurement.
{"formula": "YF3", "space_group": "Pnma", "property": "point defect", "of": {"defect": "interstitial Cu"}, "method": {"name": "r²SCAN supercell at one k-point, searched from several starting structures in PBEsol, relaxed in VASP, given its energies by single points in our DFT code, corrected for its size, and set against HSE06's band edges, with VASP's changes of energy in a larger supercell of 192 atoms", "program": "VASP 6.6.1 for the supercells' structures, with our DFT code for their energies, our DFT code for the band edges and the permittivity, and pydefect 0.10.1 for the correction", "known_error": "This sort of defect wasn't checked systematically, but donors' levels deeper than 0.1 eV were 0.4 eV from measured ones on average, and anion vacancies' 0.6 eV; formation energies were 0.5 eV off for Schottky and Frenkel pairs, nearly all in halides, and a like calculation of neutral oxygen vacancies was 0.8 eV off; those tests had no larger supercell. All those tests but the oxygen vacancies' had VASP's energies for the supercells, and not our DFT code's. The cells weren't relaxed again in our DFT code, which would usually change the energies only slightly. A capture's relaxation and emission peak are more sensitive to that."}, "notes": ["Charges from +3 to −3 were calculated, in a supercell of 96 atoms whose images lie 10.3 Å apart. There, at one mean-value k-point, away from Γ, VASP relaxed 40 defect structures with PBEsol, and then, with r²SCAN, the best at each charge that the defect held. A relaxation stops, often at its first step in the second functional, once it is predicted to gain under 4 meV more in the first or 8 meV in the second, and that gain is counted. One that runs out of steps may have up to 50 meV left. The size correction (after Kumagai and Oba) uses a static permittivity of 9.2 to 14.1 by axis.", "Where Cu has a partly filled d or f shell, its levels are less sure, since r²SCAN misplaces such a shell.", "A charge more negative than −1 would be unusual for this defect, and isn't counted. Its last electrons may be trapped on the host's atoms beside it. Whether a charge more negative than −1 is stable isn't known, since that turns on an energy that this method can't give.", "The remaining notes are on the crystal's structure and ground state.", "The gap of a halide in r²SCAN is typically 25 to 35% too narrow, by our tests."], "caution": "Some of these results are doubtful; see the notes after them.", "structure": {"cell": {"a": 6.378, "b": 6.862, "c": 4.375}, "sites": [["Y", "4c", 0.1311, 0.25, 0.0621], ["F", "4c", 0.4775, 0.25, 0.912], ["F", "8d", 0.1653, 0.5632, 0.8798]], "relaxed_in": "r²SCAN", "starting_structure": "a measured one from the Crystallography Open Database"}, "values": {"host_band_gap_eV": 10.26, "stable_charges": [3, 2, 1, -1], "further_charges_may_be_stable": true, "transition_levels": [{"charges": "+3/+2", "above_valence_band_eV": 1.64, "below_conduction_band_eV": 8.62}, {"charges": "+2/+1", "above_valence_band_eV": 4.39, "below_conduction_band_eV": 5.86}, {"charges": "+1/-1", "above_valence_band_eV": 7.64, "below_conduction_band_eV": 2.62}], "formation_energy_with_fermi_level_at_valence_band_top_eV": {"+3": -7.92, "+2": -6.28, "+1": -1.89, "0": 5.97, "-1": 13.39}, "formation_energy_with_fermi_level_in_mid_gap_eV": 3.24, "growth_for_these_energies": {"favours_the_defect": "most", "chemical_potentials_from_elements_at_0_K_eV": {"Cu": 0.0}, "in_equilibrium_with": ["elemental Cu"]}, "unpaired_electrons": {"+3": 2, "+2": 1, "+1": 0, "-1": 0}, "capture_of_a_carrier": {"charge_before": 2, "captures": "electron", "zero_phonon_line_eV": 5.86, "relaxation_energy_eV": null, "mean_phonon_energy_meV": null, "huang_rhys_factor": null, "classical_barrier_to_nonradiative_capture_eV": null, "emission_peak_if_radiative_eV": null, "emission_width_at_300_K_eV": null}}, "ground_state": {"method": "r²SCAN", "program": "our DFT code", "energy_above_hull_meV_per_atom": 0, "magnetic_order": "none"}, "notes_on_the_results": {"notes": ["Aligned by the mean electrostatic potential, HSE06's valence-band top lies 1.10 eV below r²SCAN's, and its conduction-band bottom 0.48 eV above r²SCAN's, whose gap is 8.68 eV with the supercell's settings. Unless it is said below, a deep level stays put while those edges move, so its depth changes by that edge's shift.", "The formation energies and levels are from single points in our DFT code with r²SCAN, at the same k-point, on the structures that VASP relaxed: the perfect cell's and the defect's at charges of +3, +2, +1, 0, −1, −2 and −3. The elements' energies are our DFT code's too, as the chemical potentials are. The structures, the spins, the orbitals that decide which states count, the changes in the larger supercell and the relaxation that follows a capture are VASP's. So are r²SCAN's own gap and band edges above, and the energy by which the perfect crystal traps a carrier, which therefore compares only roughly with the energies here.", "With r²SCAN, VASP also relaxed the states that are stable or nearly so in a larger supercell, of 192 atoms whose images lie 13.7 Å apart, and corrected them likewise. That changed their energies by −0.24 eV at +3, −0.04 eV at +2, −0.02 eV at +1, −0.01 eV at 0, +0.05 eV at −1, +0.12 eV at −2 and +0.07 eV at −3. The results include those changes, while the structures, the relaxation that follows a capture and any other state's energy are the first cell's. Counting from the valence-band top, the first cell alone gave (+3/+2) at 1.43 eV; (+2/+1) at 4.37 eV; (+1/−1) at 7.61 eV; (−1/−2) at 8.72 eV; (−2/−3) at 9.07 eV. Not all of that is settled. A still larger cell might move (+3/+2) by up to as much again, either way.", "The level (+1/−1) takes more than one electron at once (negative U), and there the charge 0 lies 0.23 eV higher.", "At a charge of +1, it has 5 F at 1.94 to 2.14 Å. At a charge of +2, with one unpaired electron and 74% of the atoms' spin on one Cu, it has 6 F at 1.85 to 2.17 Å. At a charge of +3, with two unpaired electrons and 57% of the atoms' spin on one Cu, it has 6 F at 1.85 to 1.89 Å. At a charge of −1, it has 4 F at 2.15 to 2.59 Å, and one F atom has moved 1.3 Å away from it. At a charge of −2, with one unpaired electron and 66% of the atoms' spin on two Y and one Cu, it has 4 F at 2.45 to 2.53 Å and 3 Y at 2.55 to 2.72 Å, and 2 F atoms have moved 2.1 to 2.5 Å off their sites.", "At a charge of +2 the defect can capture an electron from the conduction-band bottom, which frees 5.86 eV. The energy that the atoms then give to phonons is too sensitive to the small forces that were left on the initial structure, so it isn't given, and nor is what follows from it. Any error in HSE06's gap passes into these energies. The electron is taken from its band's edge, though by this method it first traps itself in this crystal, by 1.32 eV, which would lower the zero-phonon line by as much.", "These numbers aren't settled, and are only for information. With the Fermi level at the valence-band top, the formation energy came out at 22.18 eV at a charge of −2 and 31.20 eV at −3. Counted from the valence-band top, the runs put the level (−1/−2) at 8.79 eV and the level (−2/−3) at 9.02 eV.", "With the Fermi level less than 3.14 eV above the valence-band top its energy is below zero, so it would form until it had pushed the Fermi level back.", "The size correction reaches 2.1 eV in the first supercell, so the energy at a charge of +3 is less sure. By this method, the last hole at a charge of +3 is bound hardly more deeply, if at all, than one that traps itself in the perfect crystal, which gains 1.57 eV with its self-interaction avoided. So it may belong or pass to the host, and that charge may not be stable. No charge more positive than +3 was calculated, though it may reach one, so a level may be missing, and the formation energy too high. Each charge's spin was chosen in PBEsol, at a k-point that splits degenerate levels, so a higher one may be the true one. Only its likeliest places were calculated, so a lower one may have been missed. Only the nearest neighbours are listed, so longer bonds may be left out. HSE06 often makes so wide a gap too narrow, by a few tenths of an eV or, in the widest, by over 2 eV, so levels may lie further from one edge or both than is given, and one just inside the true gap may be missed. The edges' error also passes into the formation energies of charged states, and of those with a shallow or localised carrier."]}, "run_times": {"this_property": ["Our DFT code, r²SCAN single point, 9 runs: from 8 s (96 atoms, 1 k-point) to 57 s (97 atoms, 1 k-point, spin-polarised, charged cell) on 4 vCPUs (Intel Xeon), summing to 5.2 min.", "Our DFT code, HSE06 single point with band energies (16 atoms, 45 k-points, bands at 8 k-points): 62 s on 16 vCPUs (AMD EPYC).", "Our DFT code, r²SCAN single point with band energies (16 atoms, 108 k-points, bands at 4 k-points): 7 s on 4 vCPUs (AMD EPYC).", "Our DFT code, r²SCAN DFPT Γ-point phonons, permittivity and Born charges with their ground state (16 atoms, 48 k-points, further k-points of its own for the field's response): 24 s on 16 vCPUs (AMD EPYC).", "pydefect, finite-size charge corrections, 52 runs: 2 to 7 s each on 4 vCPUs (AMD EPYC), summing to 2.1 min.", "Its runs, timed or not, include those on the perfect crystal, and any on an element, but not those behind its hull of competing phases."]}}